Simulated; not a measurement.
{"material": "TiGe₂ on AlGaSb₂(001)", "family": "semiconductors under one contact", "design": {"semiconductor": "AlGaSb2", "face": "(001)", "contact": "TiGe2"}, "name": "TiGe₂ on AlGaSb₂(001)", "semiconductor": "AlGaSb2", "semiconductor_face": "(001)", "contact": "TiGe2", "contact_structure": "C54", "contact_space_group": "Fddd", "spin": "none, so any magnetic order is left out", "terminating_element": null, "segregated_element": null, "method": "Periodic cells of alternating semiconductor and contact, each with two interfaces and its own orientation of the contact, which takes the strain. The learned potential PET-MAD chose each cell's endings and arrangement. Our DFT code then relaxed all but the semiconductor's middle in r²SCAN (PAW, 480 eV). A barrier joins r²SCAN's Fermi level to the bulk's HSE06 band edges through the electrostatic potential in that middle, with spin–orbit coupling in the valence edge. It and the interface energy are means of the cell's two interfaces. The interface energy is against the bulk semiconductor and the strained contact, whose strain energy is the learned potential's, at the chemical potentials given, which are in the middle of any range that is left free, and against the pure element for any added atoms. That with no reservoir has each cell at the potentials that favour it least, of those that the two crystals allow with the difference between the two mixed elements held as given. A relaxation has settled once its forces are under 0.12 eV/Å and the next step promises under 0.03 eV, or once they are under 0.35 eV/Å and two steps have gained under 0.03 eV.", "check_against_measurements": {"summary": "The calculated electron barriers were compared with 84 published values, for cleanly laid metals and a few silicides on 16 semiconductors, and their difference between two semiconductors under one contact was 0.42 eV off (root mean square), or 0.38 eV without two partly finished cases. Diamond, SiC, GaN and ZnO were then set aside, as their barriers had been 0.6 to 1.2 eV off in separate checks of changing the contact, and on the other eleven it was 0.30 eV off, against 0.58 eV for predicting none, with barriers that were 0.16 eV too low on average, and nearly 0.4 eV on ZnS, ZnTe and CdTe. The difference between two contacts on one III–V crystal was worse than predicting none, and so was that between two nitrides or other such compounds on Si or Ge. On Ge, counting a later comparison, six of the seven contacts that were calculated under 0.35 eV measure 0.49 to 0.60. The ordered alloys, InAs, GaSb, AlSb, AlP, BP, BAs, BeTe, CdSe, the polar faces of CdS, compound contacts on any of these but Si and Ge, hole barriers, interface energies and the effect of changing the face are unchecked.", "properties": {"electron barrier": {"bar": "missed, with an error in a change of 0.42 eV, against a bar of 0.40 and 1.50 for predicting no change, once two partly finished cases are counted", "least_change_taken_as_resolved": "0.45 eV"}}, "failed": {"a barrier's change between two contacts on one III–V crystal": "an error in a change of 0.22 eV, against a bar of 0.40 and 0.17 for predicting no change", "a barrier's change between two nitrides or other such compounds on Si or Ge": "an error in a change of 0.36 eV, against a bar of 0.40 and 0.26 for predicting no change"}}, "notes": ["every interface is clean and at 0 K; the search lets the outer 3 to 4 Å of each crystal mix, which for a reactive metal can take up most or all of the contact, as that may be only 11 Å thick", "the search is short and can miss the lowest arrangement, and the barriers have no image lowering or band bending", "the k-mesh is shifted to leave out the zone's centre, so states at a band's very edge aren't sampled; a negative barrier means that the Fermi level lies in the band, and its size is rough", "VASP supplied the band edges' small steps from the k-mesh to the true extrema, and the spin–orbit shift", "the two mixed elements' chemical potentials differ as the energies of formation of AlSb and GaSb do, or as nearly as the contact allows", "AlGaSb₂ is an ordered crystal, which stands for the alloy with equal parts", "a parent compound's calculated gap is 0.2 to 0.4 eV too narrow, so this crystal's is probably narrower than the real alloy's"], "caution": "Some of these results are doubtful; see the notes after them.", "electron_barrier_eV": 0.43, "hole_barrier_eV": 0.41, "hse06_band_gap_eV": 0.85, "interface_energy_J_per_m2": 1.08, "interface_energy_with_no_reservoir_J_per_m2": 1.32, "values_are": "means over the cells", "cells_without_a_result": 0, "barrier_standard_error_eV": 0.08, "barrier_standard_error_is": "from the 0.14 eV by which such a contact's cells usually scatter", "chemical_potentials_against_the_elements_eV": {"Al": -0.3, "Ga": -0.23, "Sb": -0.23, "Ti": -0.6, "Ge": -0.3}, "cells": [{"contact_face": "(100)", "contact_strains_percent": [1.1, -0.3], "area_angstrom2": 38.0, "formula": "Al8Ga9Ge19Sb16Ti10", "electron_barrier_eV": 0.4, "hole_barrier_eV": 0.45, "interface_energy_J_per_m2": 1.07, "rough_electron_barriers_at_the_semiconductors_upper_and_lower_faces_from_the_field_in_its_middle_eV": [0.54, 0.26], "k_mesh": [4, 4, 1], "largest_force_eV_per_angstrom": 0.111, "relaxation_settled": true, "thickest_mixed_layer_angstrom": 0.4, "contact_atoms": 29, "contact_atoms_over_3.6_angstrom_from_the_semiconductors": 16, "structure_from_the_learned_potential": {"lattice_angstrom": [[4.358, 4.358, 0.0], [-4.358, 4.358, 0.0], [0.833, 0.015, 37.507]], "species": ["Ge", "Ge", "Ti", "Ti", "Ge", "Ge", "Ge", "Ge", "Ti", "Al", "Al", "Sb", "Sb", "Ga", "Ga", "Sb", "Sb", "Al", "Al", "Sb", "Sb", "Ga", "Ga", "Sb", "Sb", "Al", "Al", "Sb", "Sb", "Ga", "Ga", "Sb", "Sb", "Al", "Al", "Sb", "Sb", "Ga", "Ga", "Sb", "Sb", "Ge", "Ti", "Ga", "Ge", "Ti", "Ge", "Ti", "Ge", "Ge", "Ge", "Ti", "Ge", "Ge", "Ti", "Ge", "Ge", "Ti", "Ge", "Ge", "Ti", "Ge"], "cartesian_positions_angstrom": [[-1.513, 4.248, -14.491], [1.523, 4.38, -14.484], [0.009, 8.669, -14.531], [-2.175, 6.492, -13.436], [-0.531, 2.16, -13.295], [0.536, 6.461, -13.281], [2.996, 4.259, -12.012], [-2.974, 4.379, -12.006], [0.007, 4.301, -12.029], [2.186, 6.496, -11.002], [-2.17, 6.503, -10.718], [-0.049, 2.272, -9.26], [0.063, 6.447, -9.251], [-0.001, 0.001, -7.738], [-0.001, 4.359, -7.64], [2.179, 4.358, -6.152], [-2.179, 4.358, -6.152], [2.179, 2.179, -4.608], [2.179, 6.537, -4.608], [0.0, 6.537, -3.064], [0.0, 2.179, -3.064], [0.0, 0.0, -1.532], [0.0, 4.358, -1.532], [2.179, 4.358, 0.0], [-2.179, 4.358, 0.0], [2.179, 2.179, 1.544], [2.179, 6.537, 1.544], [0.0, 6.537, 3.088], [0.0, 2.179, 3.088], [0.0, 0.0, 4.62], [0.0, 4.358, 4.62], [2.179, 4.358, 6.152], [-2.179, 4.358, 6.152], [2.206, 2.177, 7.688], [2.137, 6.54, 7.686], [-0.006, 2.157, 9.169], [-0.009, 6.547, 9.292], [0.07, 4.279, 10.731], [0.003, 0.064, 10.806], [-2.12, 4.461, 12.271], [2.164, 4.31, 12.406], [1.348, 6.659, 13.883], [-1.364, 6.542, 14.114], [0.34, 1.982, 14.292], [-1.727, 4.297, 15.231], [0.983, 4.373, 15.346], [3.671, 4.311, 15.317], [-1.371, 2.14, 16.517], [0.193, 6.535, 16.571], [1.595, 2.149, 16.614], [-0.639, 4.313, 17.839], [-3.51, 4.336, 17.875], [2.334, 4.333, 17.853], [0.145, 2.139, 19.126], [-1.335, 6.503, 19.118], [1.526, 6.523, 19.129], [3.7, 4.33, 20.407], [0.837, 4.33, 20.345], [-2.028, 4.326, 20.402], [0.124, 6.477, 21.675], [-1.345, 2.147, 21.68], [1.552, 2.181, 21.676]]}, "structure_relaxed_in_r2scan": {"lattice_angstrom": [[4.358, 4.358, 0.0], [-4.358, 4.358, 0.0], [0.812, -0.003, 37.378]], "species": ["Ge", "Ge", "Ti", "Ti", "Ge", "Ge", "Ge", "Ge", "Ti", "Al", "Al", "Sb", "Sb", "Ga", "Ga", "Sb", "Sb", "Al", "Al", "Sb", "Sb", "Ga", "Ga", "Sb", "Sb", "Al", "Al", "Sb", "Sb", "Ga", "Ga", "Sb", "Sb", "Al", "Al", "Sb", "Sb", "Ga", "Ga", "Sb", "Sb", "Ge", "Ti", "Ga", "Ge", "Ti", "Ge", "Ti", "Ge", "Ge", "Ge", "Ti", "Ge", "Ge", "Ti", "Ge", "Ge", "Ti", "Ge", "Ge", "Ti", "Ge"], "cartesian_positions_angstrom": [[-1.463, 4.284, -14.515], [1.464, 4.347, -14.504], [-0.005, 8.675, -14.45], [-2.167, 6.493, -13.4], [-0.544, 2.178, -13.288], [0.558, 6.456, -13.282], [2.908, 4.246, -12.025], [-2.891, 4.404, -12.017], [-0.004, 4.319, -12.011], [2.183, 6.504, -11.002], [-2.173, 6.508, -10.681], [-0.059, 2.264, -9.236], [0.067, 6.442, -9.232], [0.001, -0.005, -7.73], [0.0, 4.353, -7.624], [2.179, 4.358, -6.152], [-2.179, 4.358, -6.152], [2.179, 2.179, -4.608], [2.179, 6.537, -4.608], [0.0, 6.537, -3.064], [0.0, 2.179, -3.064], [0.0, 0.0, -1.532], [0.0, 4.358, -1.532], [2.179, 4.358, 0.0], [-2.179, 4.358, 0.0], [2.179, 2.179, 1.544], [2.179, 6.537, 1.544], [0.0, 6.537, 3.088], [0.0, 2.179, 3.088], [0.0, 0.0, 4.62], [0.0, 4.358, 4.62], [2.179, 4.358, 6.152], [-2.179, 4.358, 6.152], [2.217, 2.177, 7.698], [2.166, 6.544, 7.694], [0.015, 2.172, 9.187], [0.017, 6.544, 9.286], [0.092, 4.302, 10.758], [0.04, 0.052, 10.792], [-2.095, 4.566, 12.262], [2.211, 4.285, 12.384], [1.413, 6.647, 13.861], [-1.398, 6.562, 14.146], [0.194, 2.037, 14.249], [-1.74, 4.274, 15.226], [1.008, 4.384, 15.26], [3.718, 4.306, 15.4], [-1.438, 2.128, 16.557], [0.117, 6.498, 16.574], [1.556, 2.155, 16.572], [-0.676, 4.298, 17.853], [-3.521, 4.311, 17.839], [2.271, 4.307, 17.833], [0.121, 2.129, 19.067], [-1.363, 6.496, 19.059], [1.516, 6.492, 19.086], [3.686, 4.318, 20.329], [0.821, 4.31, 20.306], [-2.049, 4.303, 20.326], [0.117, 6.491, 21.575], [-1.358, 2.128, 21.628], [1.522, 2.13, 21.568]]}}, {"contact_face": "(113)", "contact_strains_percent": [-0.1, -3.0], "area_angstrom2": 76.0, "formula": "Al16Ga16Ge41Sb36Ti25", "electron_barrier_eV": 0.47, "hole_barrier_eV": 0.38, "interface_energy_J_per_m2": 1.1, "rough_electron_barriers_at_the_semiconductors_upper_and_lower_faces_from_the_field_in_its_middle_eV": [0.55, 0.4], "k_mesh": [4, 4, 1], "largest_force_eV_per_angstrom": 0.024, "relaxation_settled": true, "thickest_mixed_layer_angstrom": 0.0, "contact_atoms": 66, "contact_atoms_over_3.6_angstrom_from_the_semiconductors": 48, "structure_from_the_learned_potential": {"lattice_angstrom": [[-8.716, 0.0, 0.0], [-4.358, -8.716, 0.0], [0.549, 3.189, 40.737]], "species": ["Ti", "Ti", "Ti", "Ti", "Ge", "Ge", "Ge", "Ge", "Ge", "Ge", "Ge", "Ti", "Ti", "Ti", "Ti", "Ge", "Sb", "Sb", "Sb", "Sb", "Al", "Al", "Al", "Al", "Sb", "Sb", "Sb", "Sb", "Ga", "Ga", "Ga", "Ga", "Sb", "Sb", "Sb", "Sb", "Al", "Al", "Al", "Al", "Sb", "Sb", "Sb", "Sb", "Ga", "Ga", "Ga", "Ga", "Sb", "Sb", "Sb", "Sb", "Al", "Al", "Al", "Al", "Sb", "Sb", "Sb", "Sb", "Ga", "Ga", "Ga", "Ga", "Sb", "Sb", "Sb", "Sb", "Al", "Al", "Al", "Al", "Sb", "Sb", "Sb", "Sb", "Ga", "Ga", "Ga", "Ga", "Sb", "Sb", "Sb", "Sb", "Ti", "Ge", "Ge", "Ti", "Ti", "Ti", "Ti", "Ge", "Ge", "Ge", "Ge", "Ge", "Ge", "Ge", "Ti", "Ti", "Ti", "Ti", "Ge", "Ge", "Ge", "Ge", "Ge", "Ge", "Ge", "Ge", "Ti", "Ti", "Ti", "Ti", "Ge", "Ge", "Ge", "Ge", "Ge", "Ge", "Ge", "Ge", "Ti", "Ti", "Ti", "Ti", "Ge", "Ge", "Ge", "Ge", "Ge", "Ge", "Ge", "Ge"], "cartesian_positions_angstrom": [[-10.93, -7.512, -16.85], [-4.479, -3.24, -16.724], [-6.664, -5.472, -16.292], [-8.895, -1.212, -16.232], [-10.99, -4.869, -15.991], [-4.463, -0.367, -15.78], [-6.545, -2.87, -15.131], [-2.33, -2.216, -15.127], [-8.674, -6.482, -15.018], [-12.581, -7.882, -14.9], [-4.681, -5.336, -14.534], [-6.469, -8.062, -14.586], [-8.866, -3.808, -14.403], [-10.913, -6.266, -13.84], [-4.42, -1.988, -13.674], [-8.826, -1.287, -13.403], [-6.6, -4.281, -12.523], [-6.433, -0.138, -12.529], [-2.292, -3.942, -12.452], [-2.45, -0.196, -12.085], [-10.936, -6.474, -10.944], [-6.57, -6.463, -10.864], [-6.45, -2.211, -10.781], [-2.123, -2.241, -10.463], [-8.766, -6.509, -9.324], [-4.37, -6.542, -9.323], [-8.58, -2.176, -9.156], [-4.377, -2.201, -9.114], [-8.71, -4.388, -7.687], [-4.367, -4.414, -7.677], [-4.366, 0.05, -7.697], [0.006, 0.038, -7.693], [-2.179, -4.358, -6.152], [-6.537, -4.358, -6.152], [-6.537, 0.0, -6.152], [-2.179, 0.0, -6.152], [-10.896, -6.537, -4.608], [-6.537, -6.537, -4.608], [-6.537, -2.179, -4.608], [-2.179, -2.179, -4.608], [-8.716, -6.537, -3.064], [-4.358, -6.537, -3.064], [-4.358, -2.179, -3.064], [-8.716, -2.179, -3.064], [-8.716, -4.358, -1.532], [-4.358, -4.358, -1.532], [-4.358, 0.0, -1.532], [0.0, 0.0, -1.532], [-2.179, -4.358, 0.0], [-6.537, -4.358, 0.0], [-6.537, 0.0, 0.0], [-2.179, 0.0, 0.0], [-10.896, -6.537, 1.544], [-6.537, -6.537, 1.544], [-6.537, -2.179, 1.544], [-2.179, -2.179, 1.544], [-8.716, -6.537, 3.088], [-4.358, -6.537, 3.088], [-4.358, -2.179, 3.088], [-8.716, -2.179, 3.088], [-8.716, -4.358, 4.62], [-4.358, -4.358, 4.62], [-4.358, 0.0, 4.62], [0.0, 0.0, 4.62], [-2.179, -4.358, 6.152], [-6.537, -4.358, 6.152], [-6.537, 0.0, 6.152], [-2.179, 0.0, 6.152], [-10.898, -6.528, 7.683], [-6.524, -6.526, 7.717], [-6.567, -2.187, 7.683], [-2.184, -2.193, 7.687], [-4.379, -2.228, 9.194], [-8.737, -6.461, 9.239], [-8.733, -2.228, 9.247], [-4.322, -6.539, 9.258], [-4.324, -0.005, 10.605], [-0.046, -0.052, 10.753], [-4.356, -4.354, 10.828], [-8.714, -4.331, 10.916], [-6.47, -0.07, 12.16], [-6.603, -8.556, 12.211], [-6.491, -4.646, 12.463], [-2.244, -4.109, 12.484], [-11.604, -6.584, 13.738], [-5.78, -2.384, 13.814], [-9.029, -6.664, 14.032], [-1.773, -1.717, 14.181], [-6.484, -6.821, 14.398], [-3.807, -3.872, 14.886], [-6.293, 0.006, 15.028], [-4.532, -8.371, 14.998], [-8.14, -2.189, 15.21], [-3.895, -1.207, 15.482], [-10.438, -5.469, 15.759], [-6.042, -4.77, 15.848], [-8.191, -7.419, 16.418], [-1.729, -2.928, 16.461], [-5.996, -2.273, 16.711], [-3.903, -6.58, 16.725], [-1.693, -0.236, 17.208], [-8.273, -4.634, 17.246], [-3.905, -3.959, 17.499], [-10.505, -8.34, 17.508], [-6.152, -6.34, 18.01], [-8.264, -1.928, 18.016], [-3.882, -1.261, 18.233], [-10.44, -5.69, 18.337], [-6.085, -3.596, 18.91], [-12.662, -7.981, 18.884], [-8.312, -7.327, 19.096], [-1.723, -2.965, 19.09], [-3.912, -5.319, 19.724], [-6.062, -0.955, 19.724], [-1.756, -0.302, 19.857], [-8.26, -4.659, 19.882], [-3.88, -2.629, 20.545], [-10.431, -7.036, 20.631], [-6.112, -6.317, 20.7], [-8.267, -1.963, 20.689], [-8.241, -8.663, 21.357], [-10.417, -4.297, 21.313], [-6.089, -3.632, 21.48], [-12.674, -8.009, 21.48], [-1.716, -1.628, 22.109], [-8.26, -5.976, 22.157], [-3.867, -5.371, 22.318], [-6.078, -0.965, 22.297], [-6.136, -7.678, 22.977], [-8.225, -3.3, 22.978], [-3.857, -2.724, 23.217], [-10.34, -6.978, 23.386], [-6.052, -4.971, 23.691], [-8.245, -0.606, 23.729]]}, "structure_relaxed_in_r2scan": {"lattice_angstrom": [[-8.716, 0.0, 0.0], [-4.358, -8.716, 0.0], [0.519, 3.2, 40.793]], "species": ["Ti", "Ti", "Ti", "Ti", "Ge", "Ge", "Ge", "Ge", "Ge", "Ge", "Ge", "Ti", "Ti", "Ti", "Ti", "Ge", "Sb", "Sb", "Sb", "Sb", "Al", "Al", "Al", "Al", "Sb", "Sb", "Sb", "Sb", "Ga", "Ga", "Ga", "Ga", "Sb", "Sb", "Sb", "Sb", "Al", "Al", "Al", "Al", "Sb", "Sb", "Sb", "Sb", "Ga", "Ga", "Ga", "Ga", "Sb", "Sb", "Sb", "Sb", "Al", "Al", "Al", "Al", "Sb", "Sb", "Sb", "Sb", "Ga", "Ga", "Ga", "Ga", "Sb", "Sb", "Sb", "Sb", "Al", "Al", "Al", "Al", "Sb", "Sb", "Sb", "Sb", "Ga", "Ga", "Ga", "Ga", "Sb", "Sb", "Sb", "Sb", "Ti", "Ge", "Ge", "Ti", "Ti", "Ti", "Ti", "Ge", "Ge", "Ge", "Ge", "Ge", "Ge", "Ge", "Ti", "Ti", "Ti", "Ti", "Ge", "Ge", "Ge", "Ge", "Ge", "Ge", "Ge", "Ge", "Ti", "Ti", "Ti", "Ti", "Ge", "Ge", "Ge", "Ge", "Ge", "Ge", "Ge", "Ge", "Ti", "Ti", "Ti", "Ti", "Ge", "Ge", "Ge", "Ge", "Ge", "Ge", "Ge", "Ge"], "cartesian_positions_angstrom": [[-10.924, -7.492, -16.848], [-4.44, -3.2, -16.763], [-6.686, -5.449, -16.283], [-8.854, -1.207, -16.259], [-10.975, -4.868, -16.017], [-4.394, -0.392, -15.84], [-6.552, -2.838, -15.174], [-2.298, -2.104, -15.122], [-8.699, -6.51, -15.046], [-12.508, -7.96, -14.859], [-4.708, -5.449, -14.61], [-6.438, -7.994, -14.612], [-8.88, -3.83, -14.403], [-10.938, -6.238, -13.897], [-4.419, -1.976, -13.747], [-8.856, -1.299, -13.381], [-6.582, -4.236, -12.567], [-6.349, -0.093, -12.524], [-2.206, -4.057, -12.367], [-2.483, -0.177, -12.112], [-10.912, -6.496, -10.894], [-6.556, -6.431, -10.897], [-6.516, -2.193, -10.796], [-2.197, -2.234, -10.479], [-8.734, -6.512, -9.307], [-4.373, -6.543, -9.314], [-8.638, -2.164, -9.161], [-4.436, -2.197, -9.111], [-8.711, -4.38, -7.687], [-4.368, -4.417, -7.675], [-4.363, 0.046, -7.691], [0.002, 0.042, -7.686], [-2.179, -4.358, -6.152], [-6.537, -4.358, -6.152], [-6.537, 0.0, -6.152], [-2.179, 0.0, -6.152], [-10.896, -6.537, -4.608], [-6.537, -6.537, -4.608], [-6.537, -2.179, -4.608], [-2.179, -2.179, -4.608], [-8.716, -6.537, -3.064], [-4.358, -6.537, -3.064], [-4.358, -2.179, -3.064], [-8.716, -2.179, -3.064], [-8.716, -4.358, -1.532], [-4.358, -4.358, -1.532], [-4.358, 0.0, -1.532], [0.0, 0.0, -1.532], [-2.179, -4.358, 0.0], [-6.537, -4.358, 0.0], [-6.537, 0.0, 0.0], [-2.179, 0.0, 0.0], [-10.896, -6.537, 1.544], [-6.537, -6.537, 1.544], [-6.537, -2.179, 1.544], [-2.179, -2.179, 1.544], [-8.716, -6.537, 3.088], [-4.358, -6.537, 3.088], [-4.358, -2.179, 3.088], [-8.716, -2.179, 3.088], [-8.716, -4.358, 4.62], [-4.358, -4.358, 4.62], [-4.358, 0.0, 4.62], [0.0, 0.0, 4.62], [-2.179, -4.358, 6.152], [-6.537, -4.358, 6.152], [-6.537, 0.0, 6.152], [-2.179, 0.0, 6.152], [-10.892, -6.53, 7.686], [-6.547, -6.525, 7.716], [-6.572, -2.185, 7.684], [-2.174, -2.197, 7.696], [-4.384, -2.231, 9.182], [-8.744, -6.482, 9.264], [-8.724, -2.245, 9.271], [-4.339, -6.531, 9.232], [-4.306, -0.036, 10.629], [-0.055, -0.026, 10.72], [-4.386, -4.357, 10.803], [-8.729, -4.358, 10.954], [-6.477, -0.04, 12.146], [-6.585, -8.61, 12.223], [-6.492, -4.705, 12.498], [-2.289, -4.097, 12.462], [-11.604, -6.628, 13.724], [-5.801, -2.424, 13.821], [-9.063, -6.605, 13.984], [-1.752, -1.766, 14.215], [-6.551, -6.93, 14.444], [-3.802, -3.862, 14.929], [-6.273, 0.01, 15.032], [-4.516, -8.393, 14.999], [-8.09, -2.193, 15.206], [-3.844, -1.194, 15.522], [-10.448, -5.491, 15.772], [-6.037, -4.822, 15.852], [-8.172, -7.346, 16.471], [-1.724, -2.902, 16.497], [-5.966, -2.289, 16.715], [-3.909, -6.569, 16.74], [-1.686, -0.214, 17.22], [-8.264, -4.578, 17.226], [-3.903, -3.954, 17.528], [-10.482, -8.326, 17.515], [-6.119, -6.299, 18.05], [-8.227, -1.891, 18.06], [-3.883, -1.217, 18.259], [-10.435, -5.672, 18.336], [-6.049, -3.578, 18.943], [-12.639, -7.965, 18.892], [-8.292, -7.291, 19.127], [-1.697, -2.946, 19.101], [-3.902, -5.305, 19.761], [-6.064, -0.928, 19.765], [-1.736, -0.281, 19.901], [-8.249, -4.634, 19.898], [-3.871, -2.602, 20.55], [-10.429, -6.995, 20.636], [-6.095, -6.314, 20.724], [-8.262, -1.942, 20.732], [-8.25, -8.644, 21.388], [-10.404, -4.268, 21.346], [-6.083, -3.604, 21.509], [-12.648, -7.983, 21.522], [-1.725, -1.614, 22.166], [-8.258, -5.967, 22.179], [-3.87, -5.327, 22.361], [-6.087, -0.947, 22.35], [-6.122, -7.655, 23.007], [-8.226, -3.295, 23.02], [-3.908, -2.688, 23.234], [-10.366, -6.978, 23.348], [-6.034, -4.938, 23.732], [-8.276, -0.596, 23.777]]}}, {"contact_face": "(131)", "contact_strains_percent": [0.2, -4.2], "area_angstrom2": 76.0, "formula": "Al17Ga16Ge45Sb36Ti25", "electron_barrier_eV": 0.43, "hole_barrier_eV": 0.42, "interface_energy_J_per_m2": 1.07, "rough_electron_barriers_at_the_semiconductors_upper_and_lower_faces_from_the_field_in_its_middle_eV": [0.35, 0.51], "k_mesh": [4, 4, 1], "largest_force_eV_per_angstrom": 0.07, "relaxation_settled": true, "thickest_mixed_layer_angstrom": 0.1, "contact_atoms": 70, "contact_atoms_over_3.6_angstrom_from_the_semiconductors": 47, "structure_from_the_learned_potential": {"lattice_angstrom": [[-8.716, 0.0, 0.0], [-4.358, -8.716, 0.0], [-5.655, -3.371, 41.531]], "species": ["Ge", "Ge", "Ti", "Ge", "Ge", "Ti", "Ge", "Ti", "Ge", "Ti", "Ge", "Ge", "Ti", "Ge", "Ge", "Ti", "Ge", "Ge", "Ti", "Ge", "Ti", "Ge", "Al", "Sb", "Sb", "Sb", "Sb", "Al", "Al", "Al", "Al", "Sb", "Sb", "Sb", "Sb", "Ga", "Ga", "Ga", "Ga", "Sb", "Sb", "Sb", "Sb", "Al", "Al", "Al", "Al", "Sb", "Sb", "Sb", "Sb", "Ga", "Ga", "Ga", "Ga", "Sb", "Sb", "Sb", "Sb", "Al", "Al", "Al", "Al", "Sb", "Sb", "Sb", "Sb", "Ga", "Ga", "Ga", "Ga", "Sb", "Sb", "Sb", "Sb", "Al", "Al", "Al", "Al", "Sb", "Sb", "Sb", "Sb", "Ga", "Ga", "Ga", "Ga", "Sb", "Sb", "Sb", "Sb", "Ti", "Ge", "Ti", "Ti", "Ge", "Ge", "Ge", "Ge", "Ge", "Ge", "Ti", "Ti", "Ge", "Ti", "Ti", "Ge", "Ge", "Ge", "Ti", "Ti", "Ge", "Ge", "Ge", "Ge", "Ge", "Ge", "Ti", "Ti", "Ge", "Ge", "Ge", "Ge", "Ti", "Ti", "Ge", "Ge", "Ge", "Ge", "Ti", "Ti", "Ge", "Ge", "Ge", "Ge", "Ti", "Ti", "Ge", "Ge"], "cartesian_positions_angstrom": [[-3.0, -1.803, -17.573], [-5.879, -1.767, -17.498], [-8.747, -1.812, -17.548], [-5.193, -6.275, -17.431], [-8.027, -6.145, -17.369], [-10.91, -6.208, -17.414], [-3.747, -4.195, -17.001], [-6.569, -4.135, -16.896], [-9.536, -4.087, -16.817], [-8.766, -8.488, -16.816], [-11.684, -8.538, -16.705], [-5.926, -8.666, -16.597], [-4.455, -2.454, -15.308], [-7.252, -2.384, -15.145], [-9.406, -6.545, -15.038], [-6.694, -6.849, -15.033], [-1.641, -2.38, -14.982], [-3.834, -6.837, -14.89], [-2.521, -4.727, -14.686], [-5.314, -4.712, -14.478], [-8.765, -0.505, -14.405], [-4.468, -0.171, -13.996], [-8.651, -4.286, -13.902], [-6.484, -8.654, -12.532], [-11.044, -8.697, -12.445], [-6.638, -4.412, -12.158], [-2.212, -4.34, -12.093], [-6.502, -2.088, -10.797], [-2.18, -2.067, -10.79], [-10.89, -6.61, -10.758], [-6.555, -6.646, -10.741], [-8.7, -2.134, -9.259], [-4.347, -2.149, -9.232], [-4.36, -6.567, -9.226], [-8.726, -6.58, -9.204], [-8.721, -4.345, -7.719], [-4.357, -4.358, -7.709], [-4.361, -0.01, -7.66], [0.003, -0.004, -7.674], [-2.179, -4.358, -6.152], [-6.537, -4.358, -6.152], [-6.537, 0.0, -6.152], [-2.179, 0.0, -6.152], [-10.896, -6.537, -4.608], [-6.537, -6.537, -4.608], [-6.537, -2.179, -4.608], [-2.179, -2.179, -4.608], [-8.716, -6.537, -3.064], [-4.358, -6.537, -3.064], [-4.358, -2.179, -3.064], [-8.716, -2.179, -3.064], [-8.716, -4.358, -1.532], [-4.358, -4.358, -1.532], [-4.358, 0.0, -1.532], [0.0, 0.0, -1.532], [-2.179, -4.358, 0.0], [-6.537, -4.358, 0.0], [-6.537, 0.0, 0.0], [-2.179, 0.0, 0.0], [-10.896, -6.537, 1.544], [-6.537, -6.537, 1.544], [-6.537, -2.179, 1.544], [-2.179, -2.179, 1.544], [-8.716, -6.537, 3.088], [-4.358, -6.537, 3.088], [-4.358, -2.179, 3.088], [-8.716, -2.179, 3.088], [-8.716, -4.358, 4.62], [-4.358, -4.358, 4.62], [-4.358, 0.0, 4.62], [0.0, 0.0, 4.62], [-2.179, -4.358, 6.152], [-6.537, -4.358, 6.152], [-6.537, 0.0, 6.152], [-2.179, 0.0, 6.152], [-10.842, -6.532, 7.695], [-6.528, -6.536, 7.711], [-6.584, -2.18, 7.662], [-2.217, -2.183, 7.666], [-4.406, -2.187, 9.182], [-4.312, -6.485, 9.218], [-8.761, -2.159, 9.218], [-8.696, -6.574, 9.317], [-12.916, -8.662, 10.72], [-8.838, -4.329, 10.778], [-4.559, -4.308, 10.771], [-4.187, -0.118, 10.821], [-1.925, -0.023, 12.331], [-2.376, -4.434, 12.328], [-6.397, -0.267, 12.336], [-6.738, -4.466, 12.427], [-8.86, -2.464, 13.276], [-10.287, -6.986, 14.226], [-5.52, -2.584, 14.291], [-7.538, -6.921, 14.303], [-4.601, -7.072, 14.339], [-2.674, -2.657, 14.344], [-8.932, -4.737, 14.814], [-4.106, -0.553, 14.84], [-7.425, -1.011, 14.976], [-5.96, -5.015, 15.014], [-1.271, -0.582, 15.052], [-3.255, -5.053, 15.066], [-7.05, -3.243, 16.635], [-9.947, -3.24, 16.677], [-12.021, -7.634, 16.684], [-6.292, -7.544, 16.694], [-9.149, -7.605, 16.741], [-4.129, -3.232, 16.728], [-5.608, -1.216, 17.293], [-7.744, -5.566, 17.355], [-10.593, -5.583, 17.302], [-2.679, -1.205, 17.376], [-8.543, -1.218, 17.409], [-4.767, -5.634, 17.446], [-8.526, -3.87, 19.121], [-10.705, -8.232, 19.098], [-7.779, -8.251, 19.187], [-5.616, -3.879, 19.127], [-2.677, -3.898, 19.186], [-4.882, -8.248, 19.262], [-4.196, -1.867, 19.762], [-6.383, -6.202, 19.766], [-3.433, -6.236, 19.801], [-1.267, -1.878, 19.833], [-7.034, -1.893, 19.849], [-9.229, -6.256, 19.839], [-4.231, -4.534, 21.551], [-2.059, -0.188, 21.6], [-7.824, -0.192, 21.594], [-10.009, -4.523, 21.566], [-7.102, -4.539, 21.657], [-4.926, -0.222, 21.673], [-8.604, -2.508, 22.24], [-10.776, -6.866, 22.187], [-7.857, -6.895, 22.22], [-5.663, -2.554, 22.313], [-2.763, -2.56, 22.336], [-4.924, -6.923, 22.279]]}, "structure_relaxed_in_r2scan": {"lattice_angstrom": [[-8.716, 0.0, 0.0], [-4.358, -8.716, 0.0], [-5.6, -3.346, 41.544]], "species": ["Ge", "Ge", "Ti", "Ge", "Ge", "Ti", "Ge", "Ti", "Ge", "Ti", "Ge", "Ge", "Ti", "Ge", "Ge", "Ti", "Ge", "Ge", "Ti", "Ge", "Ti", "Ge", "Al", "Sb", "Sb", "Sb", "Sb", "Al", "Al", "Al", "Al", "Sb", "Sb", "Sb", "Sb", "Ga", "Ga", "Ga", "Ga", "Sb", "Sb", "Sb", "Sb", "Al", "Al", "Al", "Al", "Sb", "Sb", "Sb", "Sb", "Ga", "Ga", "Ga", "Ga", "Sb", "Sb", "Sb", "Sb", "Al", "Al", "Al", "Al", "Sb", "Sb", "Sb", "Sb", "Ga", "Ga", "Ga", "Ga", "Sb", "Sb", "Sb", "Sb", "Al", "Al", "Al", "Al", "Sb", "Sb", "Sb", "Sb", "Ga", "Ga", "Ga", "Ga", "Sb", "Sb", "Sb", "Sb", "Ti", "Ge", "Ti", "Ti", "Ge", "Ge", "Ge", "Ge", "Ge", "Ge", "Ti", "Ti", "Ge", "Ti", "Ti", "Ge", "Ge", "Ge", "Ti", "Ti", "Ge", "Ge", "Ge", "Ge", "Ge", "Ge", "Ti", "Ti", "Ge", "Ge", "Ge", "Ge", "Ti", "Ti", "Ge", "Ge", "Ge", "Ge", "Ti", "Ti", "Ge", "Ge", "Ge", "Ge", "Ti", "Ti", "Ge", "Ge"], "cartesian_positions_angstrom": [[-3.006, -1.783, -17.563], [-5.937, -1.76, -17.475], [-8.783, -1.768, -17.562], [-5.188, -6.251, -17.414], [-8.068, -6.129, -17.379], [-10.928, -6.183, -17.445], [-3.746, -4.167, -17.008], [-6.595, -4.134, -16.87], [-9.541, -4.064, -16.854], [-8.812, -8.49, -16.859], [-11.72, -8.494, -16.772], [-5.966, -8.631, -16.598], [-4.451, -2.44, -15.295], [-7.293, -2.348, -15.144], [-9.429, -6.587, -15.029], [-6.676, -6.81, -15.021], [-1.604, -2.339, -15.007], [-3.793, -6.79, -14.896], [-2.496, -4.698, -14.71], [-5.286, -4.697, -14.511], [-8.771, -0.442, -14.414], [-4.521, -0.167, -13.975], [-8.538, -4.367, -14.042], [-6.5, -8.656, -12.527], [-11.089, -8.728, -12.405], [-6.633, -4.418, -12.182], [-2.188, -4.378, -12.116], [-6.501, -2.115, -10.783], [-2.169, -2.09, -10.803], [-10.88, -6.627, -10.732], [-6.542, -6.643, -10.744], [-8.702, -2.149, -9.241], [-4.336, -2.166, -9.228], [-4.355, -6.573, -9.208], [-8.711, -6.583, -9.19], [-8.721, -4.356, -7.709], [-4.356, -4.366, -7.701], [-4.357, -0.018, -7.662], [0.004, -0.009, -7.669], [-2.179, -4.358, -6.152], [-6.537, -4.358, -6.152], [-6.537, 0.0, -6.152], [-2.179, 0.0, -6.152], [-10.896, -6.537, -4.608], [-6.537, -6.537, -4.608], [-6.537, -2.179, -4.608], [-2.179, -2.179, -4.608], [-8.716, -6.537, -3.064], [-4.358, -6.537, -3.064], [-4.358, -2.179, -3.064], [-8.716, -2.179, -3.064], [-8.716, -4.358, -1.532], [-4.358, -4.358, -1.532], [-4.358, 0.0, -1.532], [0.0, 0.0, -1.532], [-2.179, -4.358, 0.0], [-6.537, -4.358, 0.0], [-6.537, 0.0, 0.0], [-2.179, 0.0, 0.0], [-10.896, -6.537, 1.544], [-6.537, -6.537, 1.544], [-6.537, -2.179, 1.544], [-2.179, -2.179, 1.544], [-8.716, -6.537, 3.088], [-4.358, -6.537, 3.088], [-4.358, -2.179, 3.088], [-8.716, -2.179, 3.088], [-8.716, -4.358, 4.62], [-4.358, -4.358, 4.62], [-4.358, 0.0, 4.62], [0.0, 0.0, 4.62], [-2.179, -4.358, 6.152], [-6.537, -4.358, 6.152], [-6.537, 0.0, 6.152], [-2.179, 0.0, 6.152], [-10.859, -6.53, 7.709], [-6.524, -6.537, 7.718], [-6.572, -2.181, 7.667], [-2.202, -2.184, 7.679], [-4.399, -2.191, 9.188], [-4.323, -6.484, 9.243], [-8.739, -2.139, 9.211], [-8.696, -6.573, 9.309], [-12.9, -8.666, 10.754], [-8.832, -4.322, 10.751], [-4.543, -4.302, 10.8], [-4.167, -0.104, 10.807], [-1.935, -0.061, 12.32], [-2.339, -4.478, 12.306], [-6.353, -0.305, 12.356], [-6.757, -4.474, 12.432], [-8.955, -2.52, 13.342], [-10.333, -6.981, 14.175], [-5.555, -2.575, 14.311], [-7.494, -6.954, 14.305], [-4.573, -7.088, 14.381], [-2.765, -2.659, 14.308], [-8.932, -4.804, 14.851], [-4.131, -0.536, 14.878], [-7.483, -1.019, 15.002], [-5.951, -5.017, 15.012], [-1.319, -0.585, 15.049], [-3.235, -5.059, 15.09], [-7.062, -3.265, 16.645], [-9.968, -3.253, 16.622], [-12.047, -7.643, 16.767], [-6.28, -7.57, 16.741], [-9.166, -7.611, 16.764], [-4.123, -3.242, 16.746], [-5.63, -1.224, 17.266], [-7.745, -5.585, 17.358], [-10.604, -5.592, 17.342], [-2.693, -1.223, 17.381], [-8.552, -1.252, 17.443], [-4.792, -5.639, 17.454], [-8.528, -3.889, 19.138], [-10.686, -8.253, 19.14], [-7.761, -8.243, 19.193], [-5.612, -3.877, 19.144], [-2.684, -3.885, 19.183], [-4.894, -8.242, 19.258], [-4.183, -1.862, 19.808], [-6.367, -6.198, 19.8], [-3.423, -6.232, 19.806], [-1.253, -1.88, 19.856], [-7.058, -1.893, 19.844], [-9.242, -6.257, 19.844], [-4.2, -4.505, 21.549], [-2.024, -0.159, 21.624], [-7.801, -0.156, 21.594], [-9.987, -4.497, 21.564], [-7.094, -4.501, 21.628], [-4.921, -0.174, 21.644], [-8.57, -2.481, 22.255], [-10.759, -6.83, 22.222], [-7.831, -6.864, 22.226], [-5.644, -2.513, 22.288], [-2.75, -2.521, 22.292], [-4.91, -6.878, 22.266]]}}], "notes_on_the_results": {"notes": ["in cell 2 the two interfaces together are rich in the semiconductor's anions, as the search could choose among a face's endings and add atoms; a real contact with fewer to draw on could have another barrier", "the search could add or remove atoms at the chemical potentials given, as if from a reservoir, and the interface energy includes what that gained; had the two crystals been their only source, with pure elements left over or the alloy's proportions shifted, the same cells would give 1.32 J/m², or less if those elements reacted in turn", "along (001) this ordered alloy is a stack of pure planes, and the search tried only three of each face's four endings, so which parent compound's layer meets the contact, and a surplus of up to a plane, may come from that limit or from only a slight preference"]}, "run_times": ["structure search with the learned potential PET-MAD, 3 runs (62 to 139 atoms): 434 to 890 s each on 16 vCPUs (AMD EPYC, Intel Xeon).", "r²SCAN relaxation in our DFT code, 3 runs (62 to 139 atoms): 78 to 202 s each on 16 vCPUs (AMD EPYC).", "r²SCAN single point in our DFT code (62 atoms): 99 s on 16 vCPUs (AMD EPYC).", "r²SCAN single point in our DFT code, 2 runs (134 to 139 atoms): 102 to 297 s each on 60 vCPUs (AMD EPYC, Intel Xeon)."]}